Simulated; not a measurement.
{"title": "Selective deposition: a molecule's loss from a full layer of HCOOH [formic acid] on bare Mo(110), by H₂ [hydrogen]", "notation": "A star marks what is bound to the surface. Where an atom or a bond is called the face's, it may be the layer's.", "scope": "Only a few sorts of loss were searched, and “the by-product” is whatever leaves the layer. The co-reactant has to react within the layer. Any that splits elsewhere on the metal and diffuses in is left out. No other isomer of what leaves was searched.", "series": [{"series": "Selective deposition: a molecule's loss from a layer of HCOOH [formic acid] on each surface, by H₂ [hydrogen]", "what_changes": "the surface"}, {"series": "Selective deposition: a molecule's loss from a layer of each inhibitor on bare Mo(110), by H₂ [hydrogen]", "what_changes": "the inhibitor"}, {"series": "Selective deposition: a molecule's loss from a layer of HCOOH [formic acid] on bare Mo(110), by each co-reactant", "what_changes": "the co-reactant"}], "method": {"slab": "The slab was cut from the bulk crystal, with 4 atomic layers. The lowest 2 are held at the bulk's places. Its pattern was then repeated in a wider cell. It carries a layer of CHO₂ from HCOOH, held by O–Mo bonds (HCOOH → CHO₂* + ½ H₂), with 11 in the cell, or 7.2 per nm². Learned potentials proposed that packing, and it's full by our own criterion. For each sort of loss up to three molecules were tried, from the half that the potential finds better held (or the nearest pairs, for a disulfide), and the easiest is given. A weaker one may go sooner, and the last ones later. For this record DFT relaxed all but the 44 held atoms of the slab's 132 (Mo₈₈C₁₁H₁₁O₂₂), in a periodic cell of 12.96 by 13.34 Å at 117° (1.54 nm²) that is 25 Å high.", "dft": "Plane-wave PAW DFT, with a cutoff of 540 eV (around which the plane waves fade out), a 2×2 mesh of k-points shifted from Γ by 0.5 and 0.5 of a step, Gaussian smearing of 0.2 eV and a dipole correction. Each gas is one molecule in a box, at the same cutoff. Structures were converged on r²SCAN+rVV10's own forces, to 0.03 eV/Å unless a doubt says otherwise, by our optimiser, in which a learned potential only chooses the next point. Each energy is then a single point with a search for lower electronic states, magnetic ones included. The values in optB88-vdW, rev-vdW-DF2 and RPBE are such single points on r²SCAN+rVV10's structures, and not those methods' own minima or saddles. RPBE has no dispersion term, so can put a state that dispersion binds, as it does a large adsorbed molecule, far too high.", "search_for_poses": "The bound state is the lowest unreacted one that the searches for reactions met, so only places near the reacting sites were tried.", "search_for_reactions": "The sorts of reaction were chosen by rule, from the molecule's groups and the face's sites. Each was searched with the potential PET-MAD (PET-MAD-S 1.6, learned from r²SCAN without spin), with D3(BJ) added, from many docked starts at a few sites of each kind, by climbing from half-made bonds and by driving them. DFT followed the likeliest paths of the likeliest sorts, going by their tops and by how firmly their products are held. A product is its own path's, and a lower one may lie at another site. A saddle has a negative curvature in DFT, and was followed down on both sides. No barrier was searched for between the gas, the bound state and a path's own start. A lower path, or another reaction altogether, may exist.", "warnings": "The optimiser's points go through the program's interface for dynamics, which can warn of a trajectory's energy whenever the search jumps to an unrelated structure. A real change of electronic state at a given structure shows against its single point, and is then listed as a doubt.", "states": "All of these are r²SCAN+rVV10's, unless a key names another method. An atom's number is its place in the cell, and a bonded neighbour is any atom within about 1.3 times the sum of the covalent radii, which at a saddle can be a mere contact. Energies count from the surface before the step, with any arriving gas far away. An imaginary wavenumber is from DFT's curvature along a direction that the optimiser's model gave, so its size is a lower limit. Where a molecule has no bound empty level, its LUMO is a state of its box. The dipole is the whole cell's, and is positive where its positive end is on top. Lists of vibrations hold the other atoms still, and so can give a smaller imaginary one. Positions are those of the molecule and the atoms that hold it, with the vacuum along +z."}, "known_errors": ["This method's transition states missed our check against measurements: r²SCAN+rVV10 put 18 of 19, mostly of small molecules on silicon and metals, lower against the gas than experiments do, and was off by 0.38 eV on average (76% of their mean size, or 3.7 decades in a rate at 250 °C), and rev-vdW-DF2 by 0.30 eV (59%). A second check judged r²SCAN+rVV10's mean errors by pass marks that we fixed beforehand. Its measurements are mostly of small molecules, and its desorptions mostly of weakly bound ones, near 200 K. The 55 free-energy barriers to desorption from metals were 22% off, mostly too high, which passes, but is no better than guessing one value for all (rev-vdW-DF2 was 30% off, mostly too low, and misses). Without Au and Ag r²SCAN+rVV10's error is 32%, which would miss. The 31 on bare oxides and graphite were 18% off, which passes (rev-vdW-DF2 was 29% off, and misses). The 20 prefactors of desorption were 1.5 decades off, mostly too high, which only just passes, but is no better than guessing one value for all. The 16 free-energy barriers to a first reaction on metals were 26% off, mostly too low, which misses (rev-vdW-DF2 was 26% off, mostly too low, and misses). The 14 free-energy barriers to a layer's decomposition on metals were 51% off, mostly too high, which misses, and is no better than guessing one value for all (rev-vdW-DF2 was 50% off, and misses). The worst was four times too high, in a perfect layer that left its fragments no free site, and 3 more layers gave no value. The 10 chances that a precursor reacts at a collision were 4.2 decades off, too high in 8, which misses, and is no better than guessing one value for all (rev-vdW-DF2 was 4.0 decades off, too high in 8, and misses). About half of those references are our estimates from the dose that saturates a face, whereas the calculation is for its best site. The 12 chances that H₂ or CH₄ reacts at a collision with a metal were 1.6 decades off, too high in 12, which passes (rev-vdW-DF2 was 1.0 decades off, too high in 10, and passes). The 43 full layers' densities were 27% off, which misses. On metals the outcome was right for 42 of 43 molecules that react on heating, and 18 of 27 that leave whole, which misses. Another 5 of its slowest cases hadn't ended. No rate was checked for a precursor of Mo, Ru or Hf, on a native oxide, or for any precursor on a layer.", "Outside the rates, energies are electronic ones, extrapolated to no smearing, with no zero-point, thermal or entropy terms and no spin–orbit coupling. They hold for this slab and coverage, and the slab's size wasn't varied for this case.", "The layer is one small, perfect patch, and its neighbours' rearranging adds noise to every energy. A molecule beside a gap, a step or an earlier loss may go much sooner. One that has made further bonds to the face or to its neighbours, which this layer leaves out, may go much later.", "These are calculated steps on ideal slabs, and no forecast of whether or where a film grows, even where the methods agree. A rule that we built on such steps called 22 of 50 published cases of selective deposition rightly (44%), where always saying “no selectivity” gets 25."], "binding": {"value": {"quantity": "adsorption energy, which is negative where it binds. With its sign turned it's the barrier to desorption, if none lies in the way of adsorption", "eV": {"r²SCAN+rVV10": -0.1, "optB88-vdW": -0.13, "rev-vdW-DF2": -0.11, "RPBE": 0.01}, "agreement": "The slab's 3 methods with dispersion agree on the sign, and span 0.03 eV, or 30% of r²SCAN+rVV10's value."}, "held_by": "no bond or hydrogen bond, going by distances", "shortest_distances_Å": {"its H to the face's O": 2.59}, "states": {"the surface alone": {"bonded_neighbours_Å": {"O95": "C94 1.26, Mo88 2.09", "O125": "C126 1.26, Mo68 2.10"}, "bader_charges_e": {"O95": -1.22, "O125": -1.23}, "work_function_eV": 3.22, "dipole_e_Å": 1.36}, "the free molecule": {"bonded_neighbours_Å": {"H133": "H134 0.74"}, "bader_charges_e": {"H133": 0.0}, "homo_lumo_gap_eV": {"r²SCAN+rVV10": 10.91}}, "the bound molecule": {"bonded_neighbours_Å": {"O95": "C94 1.26, Mo88 2.09", "O125": "C126 1.26, Mo68 2.10", "H133": "H134 0.75"}, "bader_charges_e": {"O95": -1.22, "O125": -1.23, "H133": 0.06, "sum over the atoms from the gas": 0.0}, "work_function_eV": 3.26, "dipole_e_Å": 1.33}}, "vibrations": {"method": "r²SCAN+rVV10, harmonic, with imaginary wavenumbers written as negative", "moving_atoms": "H2", "zero_point_energy_less_the_reactants_eV": 0.07, "wavenumbers_per_cm": [4341, 391, 354, 210, 157, 70]}, "positions_Å": "Mo68 4.26 11.33 12.62; Mo88 4.58 14.02 12.65; C94 4.87 15.36 15.30; O95 4.70 14.26 14.71; O125 4.28 11.11 14.71; C126 4.14 10.00 15.29; H133 4.62 12.64 16.77; H134 4.55 12.60 17.52"}, "reactions": [{"sort": "the group's replacement by the co-reactant", "equation": "CHO₂* + H₂ → HCOOH + H*", "reacting_bonds": {"where_the_path's_search_began": "at a Mo atom bonded to ten Mo and one O, for the third molecule that was tried", "bonds_to_form": ["H134–O125"], "bonds_to_break": ["H133–H134"], "pairs_that_the_search_drew_together": ["H133–Mo68"], "bonds_free_to_break_or_stay": ["O125–Mo68", "O127–Mo69"]}, "outcome": "4 saddles were found on the path.", "doubts": ["Some of these results are doubtful; see the notes after them."], "values": [{"quantity": "barrier, from the bound molecule to the highest saddle", "eV": {"r²SCAN+rVV10": 1.47, "optB88-vdW": 1.58, "rev-vdW-DF2": 1.54, "RPBE": 1.88}, "agreement": "The slab's 3 methods with dispersion span 0.11 eV, or 7% of r²SCAN+rVV10's value."}, {"quantity": "energy of the highest saddle, from the reactants apart", "eV": {"r²SCAN+rVV10": 1.36, "optB88-vdW": 1.45, "rev-vdW-DF2": 1.44, "RPBE": 1.89}, "agreement": "The slab's 3 methods with dispersion agree on the sign, and span 0.09 eV, or 7% of r²SCAN+rVV10's value. RPBE, without dispersion, has the same sign as r²SCAN+rVV10."}, {"quantity": "reaction energy with all the products on the surface, from the reactants apart", "eV": {"r²SCAN+rVV10": 0.46, "optB88-vdW": 0.63, "rev-vdW-DF2": 0.56, "RPBE": 0.58}, "agreement": "The slab's 3 methods with dispersion agree on the sign, and span 0.17 eV, or 37% of r²SCAN+rVV10's value. RPBE, without dispersion, has the same sign as r²SCAN+rVV10."}, {"quantity": "reaction energy with the by-product in the gas, from the reactants apart", "eV": {"r²SCAN+rVV10": 1.76, "optB88-vdW": 1.8, "rev-vdW-DF2": 1.64, "RPBE": 0.61}, "agreement": "The slab's 3 methods with dispersion agree on the sign, and span 0.16 eV, or 9% of r²SCAN+rVV10's value. RPBE, without dispersion, has the same sign as r²SCAN+rVV10."}, {"quantity": "desorption energy of the by-product, which includes the surface's relaxation afterwards, with no barrier searched for", "eV": {"r²SCAN+rVV10": 1.29, "optB88-vdW": 1.17, "rev-vdW-DF2": 1.08, "RPBE": 0.02}, "agreement": "The slab's 3 methods with dispersion agree on the sign, and span 0.21 eV, or 16% of r²SCAN+rVV10's value."}], "states": [{"state": "the path's start", "is": "a minimum", "energy_eV": -0.1, "lengths_Å": {"H134–O125": 3.19, "H133–H134": 0.75, "H133–Mo68": 4.37, "O125–Mo68": 2.1, "O127–Mo69": 2.1}, "bonded_neighbours_Å": {"Mo68": "O125 2.10, 10 Mo at 2.65 to 3.15", "Mo69": "O127 2.10, 10 Mo at 2.68 to 3.16", "O125": "C126 1.26, Mo68 2.10", "O127": "C126 1.26, Mo69 2.10", "H133": "H134 0.75", "H134": "H133 0.75"}, "bader_charges_e": {"Mo68": 0.33, "Mo69": 0.34, "O125": -1.23, "O127": -1.23, "H133": 0.06, "H134": -0.06, "sum over the atoms from the gas": 0.0}, "work_function_eV": 3.26, "dipole_e_Å": 1.33}, {"state": "saddle 1", "is": "a saddle", "energy_eV": 1.36, "lengths_Å": {"H134–O125": 1.98, "H133–H134": 0.75, "H133–Mo68": 2.91, "O125–Mo68": 2.14, "O127–Mo69": 2.1}, "angles_deg": {"H133–H134–O125": 114, "Mo68–O125–H134": 85}, "imaginary_wavenumber_per_cm": 508, "bonded_neighbours_Å": {"Mo68": "O125 2.14, 10 Mo at 2.64 to 3.21", "Mo69": "O127 2.10, 10 Mo at 2.67 to 3.18", "O125": "C126 1.25, Mo68 2.14", "O127": "C126 1.26, Mo69 2.10", "H133": "H134 0.75", "H134": "H133 0.75"}, "bader_charges_e": {"Mo68": 0.32, "Mo69": 0.34, "O125": -1.25, "O127": -1.23, "H133": -0.04, "H134": 0.04}, "work_function_eV": 3.2, "dipole_e_Å": 1.39}, {"state": "intermediate 1", "is": "a minimum", "energy_eV": -0.64, "lengths_Å": {"H134–O125": 2.4, "H133–H134": 1.98, "H133–Mo68": 1.88, "O125–Mo68": 2.14, "O127–Mo69": 2.09}, "bonded_neighbours_Å": {"Mo68": "H133 1.88, H134 1.92, O125 2.14, 10 Mo at 2.65 to 3.25", "Mo69": "O127 2.09, 10 Mo at 2.65 to 3.18", "O125": "C126 1.25, Mo68 2.14", "O127": "C126 1.26, Mo69 2.09", "H133": "Mo71 1.86, Mo68 1.88, Mo88 1.90", "H134": "Mo86 1.85, Mo88 1.90, Mo68 1.92"}, "bader_charges_e": {"Mo68": 0.57, "Mo69": 0.34, "O125": -1.22, "O127": -1.23, "H133": -0.4, "H134": -0.4}, "work_function_eV": 3.24, "dipole_e_Å": 1.35, "other_bonds_since_the_reactants": "Mo68–H134, Mo71–H133, Mo86–H134, Mo88–H133 and Mo88–H134 formed"}, {"state": "saddle 2", "is": "a saddle", "energy_eV": -0.1, "lengths_Å": {"H134–O125": 2.05, "H133–H134": 2.47, "H133–Mo68": 1.86, "O125–Mo68": 2.2, "O127–Mo69": 2.09}, "angles_deg": {"H133–H134–O125": 63, "Mo68–O125–H134": 49}, "imaginary_wavenumber_per_cm": 605, "bonded_neighbours_Å": {"Mo68": "H134 1.75, H133 1.86, O125 2.20, 10 Mo at 2.64 to 3.20", "Mo69": "O127 2.09, 10 Mo at 2.64 to 3.20", "O125": "C126 1.25, Mo68 2.20", "O127": "C126 1.26, Mo69 2.09", "H133": "Mo68 1.86, Mo88 1.87, Mo71 1.90", "H134": "Mo68 1.75, Mo86 1.76"}, "bader_charges_e": {"Mo68": 0.59, "Mo69": 0.34, "O125": -1.22, "O127": -1.23, "H133": -0.42, "H134": -0.35}, "work_function_eV": 3.25, "dipole_e_Å": 1.34, "other_bonds_since_the_reactants": "Mo71–H133, Mo86–H134 and Mo88–H133 formed"}, {"state": "intermediate 2", "is": "a minimum", "energy_eV": -0.5, "lengths_Å": {"H134–O125": 2.23, "H133–H134": 3.15, "H133–Mo68": 1.86, "O125–Mo68": 2.16, "O127–Mo69": 2.1}, "other_bonds_since_the_reactants": "Mo68–H134, Mo71–H133, Mo86–H134, Mo87–H134 and Mo88–H133 formed"}, {"state": "saddle 3", "is": "a saddle", "energy_eV": -0.19, "lengths_Å": {"H134–O125": 2.27, "H133–H134": 2.52, "H133–Mo68": 1.77, "O125–Mo68": 2.21, "O127–Mo69": 2.09}, "angles_deg": {"H133–H134–O125": 53, "Mo68–O125–H134": 49}, "imaginary_wavenumber_per_cm": 534, "bonded_neighbours_Å": {"Mo68": "H133 1.77, H134 1.87, O125 2.21, 10 Mo at 2.70 to 3.19", "Mo69": "O127 2.09, 10 Mo at 2.66 to 3.20", "O125": "C126 1.25, Mo68 2.21", "O127": "C126 1.26, Mo69 2.09", "H133": "Mo68 1.77, Mo88 1.78", "H134": "Mo68 1.87, Mo86 1.87, Mo87 1.88"}, "bader_charges_e": {"Mo68": 0.59, "Mo69": 0.35, "O125": -1.22, "O127": -1.23, "H133": -0.36, "H134": -0.41}, "work_function_eV": 3.26, "dipole_e_Å": 1.34, "other_bonds_since_the_reactants": "Mo86–H134, Mo87–H134 and Mo88–H133 formed"}, {"state": "intermediate 3", "is": "a minimum", "energy_eV": -0.61, "lengths_Å": {"H134–O125": 2.27, "H133–H134": 2.05, "H133–Mo68": 1.91, "O125–Mo68": 2.17, "O127–Mo69": 2.1}, "other_bonds_since_the_reactants": "Mo68–H134, Mo86–H133, Mo86–H134, Mo87–H134 and Mo88–H133 formed"}, {"state": "saddle 4", "is": "a saddle", "energy_eV": 0.83, "lengths_Å": {"H134–O125": 1.21, "H133–H134": 2.04, "H133–Mo68": 1.88, "O125–Mo68": 2.56, "O127–Mo69": 2.14}, "angles_deg": {"H133–H134–O125": 94, "Mo68–O125–H134": 49}, "imaginary_wavenumber_per_cm": 1095, "bonded_neighbours_Å": {"Mo68": "H133 1.88, H134 1.99, 10 Mo at 2.60 to 3.15", "Mo69": "O127 2.14, 10 Mo at 2.68 to 3.15", "O125": "H134 1.21, C126 1.28", "O127": "C126 1.24, Mo69 2.14", "H133": "Mo68 1.88, Mo88 1.90, Mo86 1.91", "H134": "O125 1.21, Mo68 1.99"}, "bader_charges_e": {"Mo68": 0.26, "Mo69": 0.31, "O125": -1.16, "O127": -1.23, "H133": -0.42, "H134": 0.22}, "work_function_eV": 3.14, "dipole_e_Å": 1.44, "other_bonds_since_the_reactants": "Mo86–H133 and Mo88–H133 formed"}, {"state": "the path's end", "is": "a minimum", "energy_eV": 0.46, "lengths_Å": {"H134–O125": 0.98, "H133–H134": 2.29, "H133–Mo68": 1.85, "O125–Mo68": 3.6, "O127–Mo69": 2.13}, "bonded_neighbours_Å": {"Mo68": "H133 1.85, 10 Mo at 2.57 to 3.16", "Mo69": "O127 2.13, 10 Mo at 2.67 to 3.16", "O125": "H134 0.98, C126 1.31", "O127": "C126 1.22, Mo69 2.13", "H133": "Mo68 1.85, Mo86 1.98, Mo88 1.99", "H134": "O125 0.98"}, "bader_charges_e": {"Mo68": 0.17, "Mo69": 0.27, "O125": -1.19, "O127": -1.26, "H133": -0.45, "H134": 0.64}, "work_function_eV": 3.09, "dipole_e_Å": 1.48, "other_bonds_since_the_reactants": "Mo86–H133 and Mo88–H133 formed"}, {"state": "the surface after the step", "is": "a minimum", "lengths_Å": {"H133–Mo68": 1.86}, "bonded_neighbours_Å": {"Mo68": "H133 1.86, 10 Mo at 2.58 to 3.14", "Mo69": "10 Mo at 2.60 to 3.14", "H133": "Mo68 1.86, Mo86 1.96, Mo88 1.97"}, "bader_charges_e": {"Mo68": 0.18, "Mo69": 0.02, "H133": -0.44}, "work_function_eV": 3.28, "dipole_e_Å": 1.32, "other_bonds_since_the_reactants": "Mo86–H133 and Mo88–H133 formed"}, {"state": "the leaving gas", "is": "a molecule of CH₂O₂", "lengths_Å": {"H134–O125": 0.97}, "bonded_neighbours_Å": {"O125": "H134 0.97, C126 1.34", "O127": "C126 1.20", "H134": "O125 0.97"}, "bader_charges_e": {"O125": -1.15, "O127": -1.21, "H134": 0.59}, "homo_lumo_gap_eV": {"r²SCAN+rVV10": 6.07}}], "vibrations_at_its_top": {"method": "r²SCAN+rVV10, harmonic, with imaginary wavenumbers written as negative", "moving_atoms": "CH3O4", "zero_point_energy_less_the_reactants_eV": 0.14, "wavenumbers_per_cm": [4287, 3035, 1571, 1383, 1368, 1101, 992, 988, 920, 769, 606, 506, 473, 439, 352, 335, 324, 306, 290, 283, 201, 164, 146, -504]}, "positions_Å": {"saddle 1": "Mo68 4.27 11.28 12.64; Mo69 3.81 8.60 12.60; O125 4.32 10.82 14.73; C126 4.15 9.72 15.29; O127 3.91 8.64 14.69; H128 4.21 9.69 16.39; H133 3.74 13.12 14.83; H134 4.38 12.78 14.98", "the surface after the step": "Mo68 4.20 11.29 12.52; Mo69 3.83 8.65 12.53; Mo86 6.86 11.86 12.69; Mo88 4.58 14.05 12.69; H133 5.21 12.41 13.59"}, "notes_on_the_results": {"doubts": ["At saddle 1 none of the step's own bonds is clearly forming or breaking: each is either well beyond a bond's length or little changed by the unstable mode, in which H134 moves most. So it's either a very loose saddle or that of another motion on the way, such as a group's turning. Values that rest on it are this path's, and a better path may lie lower."]}}], "rates": {"about": "Rates are by transition-state theory, from each named method's energies on r²SCAN+rVV10's structures, with a value for each temperature. The spread is the range of the methods' logarithms. rev-vdW-DF2 and optB88-vdW are close kin, so their agreement shows little. Gases are ideal, with their translation, rigid rotation, symmetry number and spin. Calculated vibrations are r²SCAN+rVV10's harmonic ones, of the whole molecule and of the surface's light atoms that it engages. A small imaginary one counts as real, and any under 50 cm⁻¹ is raised to that. Every site is taken to cover 0.2 nm², to match the calculated one, to ignore its neighbours and to trap each molecule that strikes it while it's empty. Desorption follows from that by detailed balance. “At once” marks a constant over kT/h, about 10¹³ s⁻¹, where this theory fails and no spread is given. A reaction's rate is how fast an unreacted site is converted for good, if that were its only reaction. A layer's group that leaves as a molecule counts as lost only once it's in the gas. The rate includes the wait for a molecule, so it can't exceed the collisions, and methods that all reach that limit may still differ on the barrier. Tunnelling, other conformers and a weakly bound molecule's free gliding are left out, so the spread isn't the whole error. These are single steps on an ideal face, and not rates of growth.", "celsius": [150, 250, 350, 450], "gas_pressure_Pa": 10, "log10_collisions_with_a_site_per_second": [5.3, 5.2, 5.2, 5.1], "the_whole_molecule": {"vibrations": "calculated", "entropy_of_adsorption_J_per_mol_K_at_250_C_and_1_bar": -79, "desorption": {"log10_rate_constant_per_second": {"r²SCAN+rVV10": ["at once", "at once", 13.1, 13.0], "rev-vdW-DF2": ["at once", 13.0, 13.0, 13.0], "optB88-vdW": [12.7, 12.8, 12.8, 12.9], "spread": [null, null, 0.3, 0.1]}}, "log10_share_of_sites_taken_if_it_did_not_react": {"r²SCAN+rVV10": [-7.8, -7.8, -7.9, -7.9], "rev-vdW-DF2": [-7.7, -7.8, -7.9, -7.9], "optB88-vdW": [-7.5, -7.6, -7.7, -7.7], "spread": [0.3, 0.2, 0.2, 0.2]}}, "reactions": [{"equation": "CHO₂* + H₂ → HCOOH + H*", "vibrations": "calculated", "over_its_transition_state_from_the_bound_molecule": {"log10_prefactor_per_second_at_250_C": 11.3, "arrhenius_activation_energy_eV_at_250_C": {"r²SCAN+rVV10": 1.5, "rev-vdW-DF2": 1.58, "optB88-vdW": 1.61}, "log10_rate_constant_per_second": {"r²SCAN+rVV10": [-6.6, -3.1, -0.8, 0.8], "rev-vdW-DF2": [-7.5, -3.9, -1.4, 0.3], "optB88-vdW": [-7.9, -4.2, -1.7, 0.1], "spread": [1.3, 1.1, 0.9, 0.7]}}, "log10_reverse_rate_constant_per_second": {"r²SCAN+rVV10": [2.5, 4.5, 5.8, 6.8], "rev-vdW-DF2": [2.8, 4.7, 6.0, 7.0], "optB88-vdW": [3.5, 5.3, 6.5, 7.4], "spread": [1.0, 0.8, 0.7, 0.6]}, "desorption_of_its_by_product": {"log10_prefactor_per_second_at_250_C": 17.0, "arrhenius_activation_energy_eV_at_250_C": {"r²SCAN+rVV10": 1.2, "rev-vdW-DF2": 0.98, "optB88-vdW": 1.07}, "log10_rate_constant_per_second": {"r²SCAN+rVV10": [2.7, 5.5, 7.3, 8.6], "rev-vdW-DF2": [5.3, 7.6, 9.1, 10.2], "optB88-vdW": [4.2, 6.7, 8.3, 9.5], "spread": [2.6, 2.1, 1.8, 1.6]}}, "log10_chance_that_a_colliding_molecule_reacts_before_it_leaves": {"r²SCAN+rVV10": [-19.8, -16.2, -13.9, -12.2], "rev-vdW-DF2": [-20.4, -16.9, -14.5, -12.7], "optB88-vdW": [-20.6, -17.0, -14.6, -12.8], "spread": [0.8, 0.8, 0.7, 0.6]}, "log10_rate_per_site_per_second": {"r²SCAN+rVV10": [-14.5, -11.0, -8.7, -7.1], "rev-vdW-DF2": [-15.2, -11.7, -9.3, -7.6], "optB88-vdW": [-15.4, -11.8, -9.4, -7.6], "spread": [0.9, 0.8, 0.7, 0.5]}}]}, "run_times": ["r²SCAN+rVV10 relaxation, with the learned potential PET-MAD choosing the steps, 7 runs (129 to 134 atoms): 202 to 1,342 s each on 16 vCPUs (AMD EPYC, Intel Xeon).", "r²SCAN+rVV10 single point, with a search for lower electronic states, 19 runs (129 to 134 atoms): 914 to 5,339 s each on 16 vCPUs (AMD EPYC, Intel Xeon).", "r²SCAN+rVV10 relaxation of a molecule in the DFT code, with the learned potential PET-MAD choosing the steps, 3 runs (2 to 5 atoms): 13 to 33 s each on 8 vCPUs (AMD EPYC, Intel Xeon).", "r²SCAN+rVV10 single point of a molecule in the DFT code, with a search for lower electronic states, 3 runs (2 to 5 atoms): 18 to 41 s each on 8 vCPUs (AMD EPYC, Intel Xeon).", "search for the step's paths with the learned potential PET-MAD and D3(BJ) (134 atoms): 2,886 s on 32 vCPUs (AMD EPYC).", "r²SCAN+rVV10 search for saddles and their ends in the DFT code, with the learned potential PET-MAD choosing the steps, 6 runs (134 atoms): 1,915 to 24,107 s each on 16 vCPUs (AMD EPYC, Intel Xeon).", "anneals by molecular dynamics, and relaxations with a learned potential, and not DFT, 2 runs (129 atoms): 17 to 51 s each on one shared H100.", "rev-vdW-DF2 single point of a molecule in the DFT code, with a search for lower electronic states, 3 runs (2 to 5 atoms): 10 to 48 s each on 8 vCPUs (AMD EPYC, Intel Xeon).", "optB88-vdW single point of a molecule in the DFT code, with a search for lower electronic states, 3 runs (2 to 5 atoms): 10 to 47 s each on 8 vCPUs (AMD EPYC, Intel Xeon).", "RPBE single point of a molecule in the DFT code, with a search for lower electronic states, 3 runs (2 to 5 atoms): 6 to 30 s each on 8 vCPUs (AMD EPYC, Intel Xeon).", "rev-vdW-DF2 single point, with a search for lower electronic states (132 atoms): 894 s on 16 vCPUs (Intel Xeon).", "optB88-vdW single point, with a search for lower electronic states (132 atoms): 2,047 s on 16 vCPUs (Intel Xeon).", "RPBE single point, with a search for lower electronic states (132 atoms): 872 s on 16 vCPUs (Intel Xeon).", "rev-vdW-DF2 single points on 4 structures in the DFT code, with a search for lower electronic states (134 atoms): 3,455 s on 16 vCPUs (Intel Xeon).", "optB88-vdW single points on 4 structures in the DFT code, with a search for lower electronic states (134 atoms): 1,832 s on 16 vCPUs (AMD EPYC).", "RPBE single points on 4 structures in the DFT code, with a search for lower electronic states (134 atoms): 2,673 s on 16 vCPUs (AMD EPYC).", "rev-vdW-DF2 single points on 8 structures in the DFT code, with a search for lower electronic states (134 atoms): 13,520 s on 16 vCPUs (Intel Xeon).", "optB88-vdW single points on 8 structures in the DFT code, with a search for lower electronic states (134 atoms): 12,692 s on 16 vCPUs (Intel Xeon).", "RPBE single points on 8 structures in the DFT code, with a search for lower electronic states (134 atoms): 12,399 s on 16 vCPUs (Intel Xeon).", "r²SCAN+rVV10 force constants by finite differences in the DFT code, 7 runs (129 to 134 atoms): 446 to 7,809 s each on 16 vCPUs (AMD EPYC, Intel Xeon).", "r²SCAN+rVV10 force constants by finite differences in the DFT code, 2 runs (2 to 5 atoms): 25 to 72 s each on 8 vCPUs (AMD EPYC)."]}